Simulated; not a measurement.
{"material": "Mo₀.₇₅W₀.₂₅S₂ on PtSe₂", "family": "stacked monolayers of transition-metal dichalcogenides", "design": {"first": "PtSe2", "second": "Mo0.75W0.25S2"}, "what": "The band offsets of one monolayer on another. The barrier for an electron is the second sheet's conduction edge less the first's, and for a hole the first's valence edge less the second's. Where a sheet's two faces are of different elements, the one named last faces the other sheet. A polar sheet's free structure may be given either way up. No sheet's stability was tested. Structures are Cartesian, in Å.", "method": "Each free sheet is relaxed in r²SCAN+rVV10 within its structure type, after a rough relaxation in PBEsol. Its band edges against the vacuum are HSE06's, with r²SCAN's shift by spin–orbit coupling. A slightly strained common cell, relaxed in r²SCAN+rVV10, adds the dipole that joining makes. It stands for a twisted or incommensurate stack, on which the spacing and binding depend. The sheets' mixing of states and screening of each other are left out, as are excitons, and an alloy is one ordered cell. All is in VASP, without spin polarisation.", "check_against_measurements": {"summary": "Five measured barriers for electrons, all between dichalcogenides of Mo, W or Pt, were missed by 0.07 eV on average, and the difference between two that share a sheet by 0.13 eV, against 0.29 for predicting no change. Three are differences of excitons' energies that neglect their binding, so are probably too small (Baranowski 2017, Catanzaro 2023, Zhao 2024), one is converted from a valence offset (Li 2021, with Goryca 2019's gaps), and the only one from tunnelling spectra was missed by 0.26 eV (Zhang 2025). No polar sheet, no sheet of Zr, Hf or Pd, and no gap or binding energy was checked.", "properties": {"barrier for electrons": {"bar": "missed, with only five measured junctions and four independent changes, where it asks for six of each (their error in a change was 0.13 eV, against 0.29 for predicting none)", "least_change_taken_as_resolved": "0.3 eV"}}, "failed": {"barrier for holes": "an error in a change of 1.12 eV, against a bar of 0.35 and 1.07 for predicting no change, mostly through three doubtful measurements among nine"}}, "caution": "Some of these results are doubtful; see the notes after them.", "first": {"name": "PtSe2", "formula": "PtSe2", "structure_type": "octahedra, like CdI₂", "edges_against_the_facing_vacuum_eV": {"r2SCAN": {"valence": -5.928, "conduction": -4.34}, "HSE06": {"valence": -6.099, "conduction": -4.167}, "HSE06_with_spin_orbit_shift": {"valence": -5.895, "conduction": -4.154}}, "edges_in_this_cell's_zone": ["Γ", "0.49 Å⁻¹ from Γ"], "gap_eV": 1.741, "least_direct_gap_eV": 2.075, "vacuum_rise_from_far_to_facing_side_eV": 0.0, "before_relaxing": {"symbols": ["Se", "Pt", "Se"], "cell": [[3.6608, 0.0, 0.0], [-1.8304, 3.170346, 0.0], [0.0, 0.0, 16.888908]], "positions": [[-0.0, 2.113564, 7.0], [0.0, 0.0, 8.444454], [1.8304, 1.056782, 9.888908]]}, "relaxed": {"symbols": ["Se", "Pt", "Se"], "cell": [[3.688999, 0.0, 0.0], [-1.844499, 3.194767, 0.0], [0.0, 0.0, 16.65252]], "positions": [[-0.0, 2.129845, 7.0], [-0.0, 0.0, 8.32626], [1.844499, 1.064922, 9.65252]]}}, "second": {"name": "Mo0.75W0.25S2", "formula": "Mo3WS8", "structure_type": "trigonal prisms, with the metals ordered in a 2×2 cell", "edges_against_the_facing_vacuum_eV": {"r2SCAN": {"valence": -6.063, "conduction": -4.268}, "HSE06": {"valence": -6.303, "conduction": -4.122}, "HSE06_with_spin_orbit_shift": {"valence": -6.196, "conduction": -4.132}}, "edges_in_this_cell's_zone": ["K", "K"], "gap_eV": 2.064, "least_direct_gap_eV": 2.064, "vacuum_rise_from_far_to_facing_side_eV": 0.0, "before_relaxing": {"symbols": ["S", "Mo", "S", "S", "Mo", "S", "S", "Mo", "S", "S", "W", "S"], "cell": [[6.3142, 0.0, 0.0], [-3.1571, 5.468258, 0.0], [0.0, 0.0, 17.153204]], "positions": [[-0.0, 1.822753, 7.0], [0.0, 0.0, 8.576602], [-0.0, 1.822753, 10.153204], [-1.57855, 4.556881, 7.0], [-1.57855, 2.734129, 8.576602], [-1.57855, 4.556881, 10.153204], [3.1571, 1.822753, 7.0], [3.1571, 0.0, 8.576602], [3.1571, 1.822753, 10.153204], [1.57855, 4.556881, 7.0], [1.57855, 2.734129, 8.576602], [1.57855, 4.556881, 10.153204]]}, "relaxed": {"symbols": ["S", "Mo", "S", "S", "Mo", "S", "S", "Mo", "S", "S", "W", "S"], "cell": [[6.349669, 0.0, 0.0], [-3.174834, 5.498974, 0.0], [0.0, 0.0, 17.115936]], "positions": [[0.002438, 1.834399, 7.001207], [-3.170105, 5.496244, 8.557968], [0.002438, 1.834399, 10.114729], [-1.587417, 4.582479, 7.0], [-1.587417, 2.754948, 8.557968], [-1.587417, 4.582479, 10.115936], [3.172396, 1.834399, 7.001207], [-0.00473, 5.496244, 8.557968], [3.172396, 1.834399, 10.114729], [1.587417, 4.579663, 7.001207], [1.587417, 2.749487, 8.557968], [1.587417, 4.579663, 10.114729]]}}, "alignment": "type I, with both carriers lowest in PtSe₂", "barriers_from_first_into_second_eV": {"electron": 0.07, "hole": 0.253}, "stack": {"principal_strains": [[-0.0224, -0.0224], [0.024, 0.024]], "spacing_A": 3.402, "rigid_binding_meV_per_A2": 15.94, "rise_of_second_sheet_by_the_dipole_eV": 0.048, "before_relaxing": {"symbols": ["Se", "Pt", "Se", "Se", "Pt", "Se", "Se", "Pt", "Se", "Se", "Pt", "Se", "Se", "Pt", "Se", "Se", "Pt", "Se", "Se", "Pt", "Se", "Se", "Pt", "Se", "Se", "Pt", "Se", "Se", "Pt", "Se", "Se", "Pt", "Se", "Se", "Pt", "Se", "Se", "Pt", "Se", "S", "Mo", "S", "S", "Mo", "S", "S", "Mo", "S", "S", "W", "S", "S", "Mo", "S", "S", "Mo", "S", "S", "Mo", "S", "S", "W", "S", "S", "Mo", "S", "S", "Mo", "S", "S", "Mo", "S", "S", "W", "S", "S", "Mo", "S", "S", "Mo", "S", "S", "Mo", "S", "S", "W", "S"], "cell": [[13.003584, 0.0, 0.0], [-6.501792, 11.261436, 0.0], [0.0, 0.0, 23.107456]], "positions": [[-1.500413, 8.951398, 7.0], [-3.000827, 10.395172, 8.32626], [-3.500965, 8.373889, 9.65252], [2.000552, 8.085133, 7.0], [0.500138, 9.528907, 8.32626], [0.0, 7.507625, 9.65252], [5.501517, 7.218869, 7.0], [4.001103, 8.662643, 8.32626], [3.500965, 6.64136, 9.65252], [9.002482, 6.352605, 7.0], [7.502068, 7.796379, 8.32626], [7.00193, 5.775096, 9.65252], [-0.500137, 5.486341, 7.0], [-2.000551, 6.930114, 8.32626], [-2.500689, 4.908832, 9.65252], [3.000828, 4.620076, 7.0], [1.500414, 6.06385, 8.32626], [1.000276, 4.042567, 9.65252], [6.501793, 3.753812, 7.0], [5.001379, 5.197586, 8.32626], [4.501241, 3.176303, 9.65252], [10.002758, 2.887548, 7.0], [8.502343, 4.331321, 8.32626], [8.002206, 2.310039, 9.65252], [0.500138, 2.021283, 7.0], [-1.000276, 3.465057, 8.32626], [11.503171, 1.443775, 9.65252], [4.001103, 1.155019, 7.0], [2.500689, 2.598793, 8.32626], [2.000552, 0.57751, 9.65252], [7.502068, 0.288755, 7.0], [6.001654, 1.732529, 8.32626], [-1.000275, 10.972682, 9.65252], [4.501241, 10.683926, 7.0], [9.502619, 0.866264, 8.32626], [2.500689, 10.106418, 9.65252], [-5.001378, 9.817662, 7.0], [0.0, 0.0, 8.32626], [6.001654, 9.240153, 9.65252], [-1.315448, 4.859382, 16.106249], [3.556054, 5.797922, 14.549488], [-1.315448, 4.859382, 12.992727], [1.935449, 4.862265, 16.107456], [0.314843, 5.797922, 14.549488], [1.935449, 4.862265, 12.99152], [10.065185, 2.048348, 16.106249], [1.935449, 2.990952, 14.549488], [10.065185, 2.048348, 12.992727], [0.307504, 2.048348, 16.106249], [-1.315448, 2.985359, 14.549488], [0.307504, 2.048348, 12.992727], [5.186344, 4.859382, 16.106249], [10.057846, 5.797922, 14.549488], [5.186344, 4.859382, 12.992727], [8.437241, 4.862265, 16.107456], [6.816635, 5.797922, 14.549488], [8.437241, 4.862265, 12.99152], [3.563393, 2.048348, 16.106249], [8.437241, 2.990952, 14.549488], [3.563393, 2.048348, 12.992727], [6.809296, 2.048348, 16.106249], [5.186344, 2.985359, 14.549488], [6.809296, 2.048348, 12.992727], [-4.566344, 10.4901, 16.106249], [0.305158, 11.42864, 14.549488], [-4.566344, 10.4901, 12.992727], [-1.315447, 10.492983, 16.107456], [-2.936053, 11.42864, 14.549488], [-1.315447, 10.492983, 12.99152], [6.814289, 7.679066, 16.106249], [-1.315447, 8.621669, 14.549488], [6.814289, 7.679066, 12.992727], [-2.943392, 7.679066, 16.106249], [-4.566344, 8.616077, 14.549488], [-2.943392, 7.679066, 12.992727], [1.935448, 10.4901, 16.106249], [6.80695, 11.42864, 14.549488], [1.935448, 10.4901, 12.992727], [5.186345, 10.492983, 16.107456], [3.565739, 11.42864, 14.549488], [5.186345, 10.492983, 12.99152], [0.312497, 7.679066, 16.106249], [5.186345, 8.621669, 14.549488], [0.312497, 7.679066, 12.992727], [3.5584, 7.679066, 16.106249], [1.935448, 8.616077, 14.549488], [3.5584, 7.679066, 12.992727]]}, "relaxed": {"symbols": ["Se", "Pt", "Se", "Se", "Pt", "Se", "Se", "Pt", "Se", "Se", "Pt", "Se", "Se", "Pt", "Se", "Se", "Pt", "Se", "Se", "Pt", "Se", "Se", "Pt", "Se", "Se", "Pt", "Se", "Se", "Pt", "Se", "Se", "Pt", "Se", "Se", "Pt", "Se", "Se", "Pt", "Se", "S", "Mo", "S", "S", "Mo", "S", "S", "Mo", "S", "S", "W", "S", "S", "Mo", "S", "S", "Mo", "S", "S", "Mo", "S", "S", "W", "S", "S", "Mo", "S", "S", "Mo", "S", "S", "Mo", "S", "S", "W", "S", "S", "Mo", "S", "S", "Mo", "S", "S", "Mo", "S", "S", "W", "S"], "cell": [[13.003584, 0.0, 0.0], [-6.501792, 11.261436, 0.0], [0.0, 0.0, 23.217429]], "positions": [[-1.501143, 8.952573, 7.001343], [-3.00154, 10.396688, 8.37368], [-3.503737, 8.378161, 9.743279], [2.001998, 8.083827, 7.00111], [0.501032, 9.529225, 8.370715], [-0.00358, 7.505959, 9.737429], [5.502723, 7.217127, 7.000397], [4.002051, 8.661142, 8.37348], [3.501603, 6.636098, 9.744775], [9.000688, 6.352478, 7.000362], [7.501, 7.796285, 8.374193], [7.001119, 5.77519, 9.749159], [-0.501983, 5.485392, 7.001548], [-2.002535, 6.930146, 8.371983], [-2.506526, 4.908699, 9.746343], [3.001451, 4.619725, 7.001031], [1.500438, 6.062079, 8.372631], [0.996348, 4.041544, 9.746939], [6.501908, 3.754789, 7.0], [5.002108, 5.197426, 8.374122], [4.503108, 3.179081, 9.747909], [10.001106, 2.887614, 7.001672], [8.502068, 4.331527, 8.374293], [8.00491, 2.311463, 9.746397], [0.500092, 2.021636, 7.002263], [-1.001257, 3.464829, 8.375795], [11.504279, 1.441914, 9.748295], [4.001561, 1.157447, 7.001624], [2.500661, 2.598883, 8.375561], [2.000765, 0.581125, 9.746882], [7.502864, 0.289882, 7.001281], [6.001919, 1.734249, 8.373343], [-0.99722, 10.97787, 9.739786], [4.501732, 10.683422, 7.001707], [9.503606, 0.866944, 8.374634], [2.505134, 10.101716, 9.74083], [-5.001704, 9.817325, 7.001237], [-0.000112, 0.000201, 8.374724], [6.003204, 9.23852, 9.747535], [-1.315119, 4.855464, 16.213611], [3.556141, 5.798972, 14.680266], [-1.310426, 4.857303, 13.147748], [1.936214, 4.862372, 16.21447], [0.318329, 5.796818, 14.682829], [1.940501, 4.867147, 13.144731], [10.067035, 2.049686, 16.211301], [1.935349, 2.99302, 14.678222], [10.063733, 2.050534, 13.144393], [0.305381, 2.049496, 16.211987], [-1.315195, 2.984185, 14.678225], [0.306166, 2.049356, 13.142792], [5.186615, 4.856756, 16.212054], [-2.94575, 5.794778, 14.68108], [5.186727, 4.85836, 13.142341], [8.437014, 4.862365, 16.213205], [6.818616, 5.796791, 14.678062], [8.438676, 4.861364, 13.140008], [3.564523, 2.049742, 16.21155], [8.436025, 2.992176, 14.678957], [3.563882, 2.047143, 13.14502], [6.806521, 2.050599, 16.213714], [5.18428, 2.98574, 14.679158], [6.801419, 2.048428, 13.146948], [-4.567042, 10.487034, 16.212993], [6.803507, 0.166954, 14.684559], [-4.565574, 10.4823, 13.145543], [-1.316383, 10.493801, 16.217429], [3.565536, 0.165605, 14.681397], [-1.317145, 10.488687, 13.154779], [6.81624, 7.679897, 16.211111], [-1.315347, 8.621824, 14.686101], [6.817591, 7.678257, 13.143211], [-2.946043, 7.679356, 16.215156], [-4.565647, 8.613731, 14.680052], [-2.941564, 7.674139, 13.151807], [1.935914, 10.488422, 16.215833], [0.304, 0.166477, 14.677998], [1.929929, 10.490759, 13.155193], [5.18683, 10.494149, 16.213559], [10.068671, 0.167734, 14.680131], [5.185345, 10.495107, 13.141858], [0.314786, 7.679651, 16.215685], [5.187635, 8.624931, 14.679563], [0.31744, 7.682108, 13.159198], [3.557464, 7.680782, 16.214529], [1.936496, 8.617576, 14.685317], [3.556903, 7.686067, 13.149863]]}}, "notes_on_the_results": {"warnings": ["One barrier is too near zero for this method to settle the type of alignment."]}, "run_times": ["r²SCAN+rVV10 relaxation of a free sheet in VASP, on 9×9 k-points (3 atoms): 258 s on 16 vCPUs (Intel Xeon).", "r²SCAN and HSE06 bands of a free sheet in VASP, on 12×12 k-points (3 atoms): 101 s on 16 vCPUs (AMD EPYC).", "r²SCAN bands of a free sheet with spin–orbit coupling in VASP, on 24×24 k-points (3 atoms): 111 s on 16 vCPUs (AMD EPYC).", "r²SCAN+rVV10 relaxation of a free sheet in VASP, on 5×5 k-points (12 atoms): 1,232 s on 16 vCPUs (AMD EPYC).", "r²SCAN and HSE06 bands of a free sheet in VASP, on 6×6 k-points (12 atoms): 206 s on 60 vCPUs (Intel Xeon).", "r²SCAN bands of a free sheet with spin–orbit coupling in VASP, on 6×6 k-points (12 atoms): 203 s on 60 vCPUs (Intel Xeon).", "r²SCAN+rVV10 search for the stack's spacing in VASP, on 2×2 k-points (87 atoms): 1,164 s on 60 vCPUs (Intel Xeon).", "r²SCAN+rVV10 relaxation of the stack in VASP, on 2×2 k-points (87 atoms): 2,253 s on 60 vCPUs (AMD EPYC).", "r²SCAN+rVV10 energy and dipole of the stack in VASP, on 2×2 k-points (87 atoms): 1,376 s on 60 vCPUs (AMD EPYC).", "r²SCAN+rVV10 energy and dipole of the stack's lower sheet in VASP, on 2×2 k-points (39 atoms): 559 s on 60 vCPUs (AMD EPYC).", "r²SCAN+rVV10 energy and dipole of the stack's upper sheet in VASP, on 2×2 k-points (48 atoms): 526 s on 60 vCPUs (AMD EPYC)."]}